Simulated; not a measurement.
{"formula": "Mn4Fe8GeSi3", "space_group": "R-3m", "property": "magnetic ground state among collinear orders", "method": {"name": "r²SCAN", "program": "dft", "known_error": "On metals of V to Ni other than oxides and halides in our tests, it told rightly whether a magnet has a net moment or is an antiferromagnet in 82 of 96, made strong magnets' net moments 14% too large on average, and gave moments to 13 of 22 that have no magnetic order. Its competing phases and elements may have used any of our builds. Put on one zero, their energies agreed within 0.13 meV per atom in nine of ten, but about one magnetic run in fifty ended in another state."}, "notes": ["The moments are spins alone, and a site's is that within a sphere whose radius is about 0.4 of its atom's shortest bond.", "A label such as Mn1 counts that element's sites, in the structure's order.", "r²SCAN puts the magnetic metals Cr, Fe and Co too low in energy beside many of their compounds, so one that has been made can seem unstable, most of all where that element is among its competing phases.", "Plain r²SCAN's moments in the antiferromagnetic metals that we tested were about right where the measured ones are large, but 1 to 2 μB too high where those are about 2 μB or less. Plain r²SCAN also gives moments, small or large, to many metals that have no magnetic order."], "caution": "Some of these results are doubtful; see the notes after them.", "values": {"magnetic_order": "antiferromagnetic", "kind_of_order_is_decided_in_this_method": true, "net_moment_μB_per_formula_unit": 0.0, "site_moments_μB": {"Mn1": [2.75, -2.75], "Mn2": [2.8, -2.8], "Fe1": [1.05, -1.05], "Fe2": [0.76, -0.76], "Fe3": [1.11, -1.11], "Fe4": [0.89, -0.89]}, "list_of_orders": [{"order": "the ground state's order (spins opposed in all of the Fe1–Mn1 pairs at 2.37 Å, all of the Fe2–Mn1 pairs at 2.39 Å, none at 2.42 Å, none of the Fe3–Mn2 pairs at 2.43 Å, all at 2.47 Å and all of the Fe3–Fe4 pairs at 3.96 Å)", "energy_meV_per_magnetic_atom": -95}, {"order": "spins opposed in all of the Fe1–Mn1 pairs at 2.37 Å, all of the Fe2–Mn1 pairs at 2.39 Å, none at 2.42 Å, all of the Fe3–Mn2 pairs at 2.43 Å, none at 2.47 Å and none of the Fe3–Fe4 pairs at 3.96 Å", "energy_meV_per_magnetic_atom": -79}, {"order": "spins opposed in none of the Fe1–Mn1 pairs at 2.37 Å, all of the Fe2–Mn1 pairs at 2.39 Å, none at 2.42 Å, none of the Fe3–Mn2 pairs at 2.43 Å, all at 2.47 Å and all of the Fe3–Fe4 pairs at 3.96 Å", "energy_meV_per_magnetic_atom": -67}, {"order": "parallel spins (2.2 μB on Mn and 1.8 μB on Fe)", "energy_meV_per_magnetic_atom": 0}]}, "structure": {"cell": {"a": 3.95, "c": 38.967}, "sites": [["Mn", "6c", 0, 0, 0.1255], ["Mn", "6c", 0, 0, 0.3759], ["Fe", "6c", 0, 0, 0.0648], ["Fe", "6c", 0, 0, 0.1868], ["Fe", "6c", 0, 0, 0.3125], ["Fe", "6c", 0, 0, 0.4374], ["Ge", "3a", 0, 0, 0], ["Si", "3b", 0, 0, 0.5], ["Si", "6c", 0, 0, 0.2495]], "relaxed_in": "r²SCAN", "starting_structure": "a calculated one from the Materials Project"}, "ground_state": {"method": "r²SCAN", "program": "dft", "energy_above_hull_meV_per_atom": 111}, "notes_on_the_results": {"notes": ["By their coarse meshes of k-points, the list's energies can be several meV off.", "Spins are opposed in all of the Fe1–Mn1 pairs at 2.37 Å and in all of the Fe2–Mn1 pairs at 2.39 Å.", "No state is clearly lower than this one, of those found from 84 collinear starts. The list's distances and energies, per Mn or Fe atom, are from rougher runs with fewer k-points, on one structure close to the final one. With the two compared states relaxed and with the full k-points, this state lies 89 meV per Mn or Fe atom below parallel spins. The list leaves out further states, from −67 up."]}}